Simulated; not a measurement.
{"formula": "Y6Sc2Mg", "space_group": "P4_2/mnm", "property": "orbital make-up of the electronic states", "method": {"name": "r²SCAN, with Löwdin's projections of the states", "program": "our DFT code", "known_error": "In our tests on 61 crystals, our DFT code and VASP agreed within 0.05 eV on a centre and 1 point on a share nine times in ten, but another choice of orbitals often changes a share by 10 to 60% of itself, and typically moves a centre by 0.1 eV, or by 0.3 for an early metal's d and 0.7 for a metal's p."}, "notes": ["Our DFT code projects the states on free atoms' orbitals, made orthogonal by Löwdin's method, and our own script averages over energy, so counts and shares are approximate.", "A shell's centre is the mean energy of the middle 80% of its filled states, over all its element's atoms, and its marks are the means around their 10% and 90% points. Its count includes its share of the bonds, so a formally empty shell has one too.", "Energies are from the Fermi level, and states are counted down to −17 eV. A shell may have gaps between its marks, so its centre is a mean and needn't be a level. Weight in a distant band can pull a mark far out, and the centre too.", "Densities of states are of both spins, and are converged to about 5%, except beside narrow peaks and in dips. Those at the Fermi level are averaged over about 0.1 eV, so beside a steep edge they take in its tail.", "The rest of the states lies in shells that aren't named, such as most elements' outer s, or in no orbital, as between the atoms. Most metals' empty p shells aren't projected on, so their neighbours' counts and shares take in part of that weight.", "The d shells of Y and Sc are wide enough to take in part of the neighbours' states, so their weight in the filled states and at the Fermi level can be too high.", "The remaining notes are on the crystal's structure and ground state.", "r²SCAN can give a metal moments that are too large, or that the real one lacks, and can choose the wrong order."], "caution": "The crystal's structure or ground state is in some doubt; see the notes after the results.", "values": {"filled_shells": {"Y 4d": {"electrons_per_atom": 2.2, "centre_eV": -0.94, "lower_mark_eV": -2.2, "upper_mark_eV": -0.2}, "Sc 3d": {"electrons_per_atom": 1.7, "centre_eV": -0.78, "lower_mark_eV": -1.8, "upper_mark_eV": -0.2}}, "states_at_the_fermi_level_per_eV_per_atom": 0.97, "mean_states_per_eV_per_atom_in_ranges_from_the_fermi_level": {"−1.5 to 0 eV": 1.15, "−0.3 to 0 eV": 1.2, "0 to 0.3 eV": 1.11, "0 to 1.5 eV": 1.34}, "shares_at_the_fermi_level_percent": {"Y 4d": 63, "Sc 3d": 22, "the rest": 16}, "states_at_the_fermi_level_per_eV_per_atom_of_its_element": {"Y 4d": 0.91, "Sc 3d": 0.94}}, "structure": {"cell": {"a": 10.144, "c": 5.325}, "sites": [["Y", "4f", 0.37, 0.37, 0], ["Y", "8i", 0.0319, 0.3248, 0], ["Sc", "4g", 0.2931, 0.7069, 0], ["Mg", "2a", 0, 0, 0]], "relaxed_in": "r²SCAN", "starting_structure": "a calculated one from the Alexandria database"}, "ground_state": {"method": "r²SCAN", "program": "our DFT code", "energy_above_hull_meV_per_atom": 74, "magnetic_order": "ferrimagnetic", "kind_of_order_is_decided_in_this_method": false}, "notes_on_the_results": {"notes": ["Within 1.5 eV of the Fermi level the density of states, per eV and atom and averaged over about 0.1 eV, is highest (1.80) at +0.85 eV. Within 1.5 eV of the Fermi level it is lowest (0.67) at the lower end of that range.", "The remaining notes are on the crystal's structure and ground state.", "The magnetic order is undecided, since the runs disagree on how the lowest states rank.", "In its magnetic order, a distortion strains the crystal by up to 1.9% and shifts atoms by up to 0.02 Å, which is averaged out in the structure that is given."]}, "run_times": {"this_property": ["Our DFT code, r²SCAN single point with density of states (18 atoms, 112 k-points, 637-point k-mesh for the density of states, spin-polarised): 5.3 min on 16 vCPUs (Intel Xeon)."]}}